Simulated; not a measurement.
{"formula": "CaAlSnH", "space_group": "P3m1", "property": "effective masses", "method": {"name": "r²SCAN without spin–orbit coupling or phonons, as the bare bands' conductivity masses, averaged over each edge's carriers at 300 K", "program": "The DFT code and BoltzTraP2 26.3.1", "known_error": "In our tests against HSE06 with spin–orbit coupling, r²SCAN's mean masses were 8% off for the electrons of 12 semiconductors and 13% off for the holes of nine, which were mostly too light."}, "notes": ["A carrier's mass is the harmonic mean over directions.", "The distance to the next band is the least at one k-point, among the states within 0.1 eV of the edge.", "Spin–orbit coupling on its heavy atoms can change the masses markedly.", "Spin–orbit coupling splits a degenerate valence top, and can make the holes' density-of-states mass lighter.", "The remaining notes are on the crystal's structure and ground state.", "With spin–orbit coupling a gap in r²SCAN is usually too narrow, so it needn't be nearer the real one than the gap without."], "structure": {"cell": {"a": 4.409, "c": 4.91}, "sites": [["Ca", "1a", 0, 0, 0], ["Al", "1b", "1/3", "2/3", 0.4203], ["Sn", "1c", "2/3", "1/3", 0.5653], ["H", "1b", "1/3", "2/3", 0.072]], "relaxed_in": "r²SCAN", "starting_structure": "a calculated one, made by putting other elements into a structure from the Materials Project or the Crystallography Open Database and relaxing it with the learned potential PET-OMat"}, "values": {"electron_mass_mₑ": 0.29, "electron_masses_by_direction_mₑ": {"in the ab plane": 0.2, "along c": 1.4}, "electron_density_of_states_mass_mₑ": 1.8, "effective_density_of_conduction_states_at_300_K_per_cm3": 6e+19, "conduction_bottom_at": "M", "distance_to_the_next_conduction_band_eV": 0.91, "hole_mass_mₑ": 0.23, "hole_masses_by_direction_mₑ": {"in the ab plane": 0.17, "along c": 0.87}, "hole_density_of_states_mass_mₑ": 0.44, "effective_density_of_valence_states_at_300_K_per_cm3": 7.2e+18, "valence_top_at": "A", "distance_to_the_next_valence_band_eV": 0.0}, "ground_state": {"method": "r²SCAN", "program": "dft", "energy_above_hull_meV_per_atom": 13, "magnetic_order": "none"}, "notes_on_the_results": {"notes": ["Two bands meet at the valence top, to within 5 meV.", "The remaining notes are on the crystal's structure and ground state.", "At its size, the gap in r²SCAN is typically 20 to 40% too narrow, by our tests, and can be under half the real one."]}, "run_times": {"this_property": ["r²SCAN single point with band energies, 5 runs (4 atoms, 336 k-points): from 8 s (bands at 102 k-points) to 12 s (bands at 320 k-points) on 4 vCPUs (Intel Xeon), summing to 54 s.", "BoltzTraP2, band interpolation and Boltzmann transport (4 atoms, 4 bands, 590 irreducible k-points): 17 s on 4 vCPUs (Intel Xeon).", "Together these used 4.7 vCPU-minutes."]}}